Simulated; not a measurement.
{"material": "amorphous In₈₃Si₁₀W₇ oxide", "nominal_atomic_percent": {"In": 31.26, "O": 62.34, "Si": 3.77, "W": 2.64}, "how_its_cells_were_made": "The learned potential PET-MAD-S 1.6 cooled 6 melts of about 101 atoms (starting temperature 3200 to 3700 K) at 70 to 81 K/ps, with its pressure corrected to DFT's, to 45% of their starting temperature, and then to 300 K in a few ps. VASP, in r²SCAN+rVV10 without spin, then relaxed each glass's atoms and volume at 0 K. Springs kept the hot anions from pairing. So fast a quench leaves more disorder than a real glass has, and the composition may really crystallise or unmix.", "cell": "Number 2 of 6. One cell's values scatter about the glass's.", "atoms_in_the_cell": {"In": 32, "O": 62, "Si": 4, "W": 2}, "structure": {"method": "A learned potential's quench, last relaxed in r²SCAN+rVV10 by our DFT code.", "cubic_cell_side_angstrom": 10.95, "positions_angstrom": {"In": [[5.62, 8.38, 6.71], [3.29, 3.96, 10.68], [3.88, 2.6, 5.07], [9.41, 4.06, 3.51], [1.45, 0.35, 4.7], [4.82, 9.01, 9.67], [2.88, 1.39, 7.93], [10.25, 7.18, 3.25], [6.32, 5.99, 9.89], [0.51, 2.35, 9.85], [10.79, 5.97, 8.3], [6.96, 6.94, 3.4], [6.59, 9.41, 1.41], [2.56, 1.8, 2.09], [5.35, 1.44, 10.82], [4.12, 6.87, 1.59], [1.83, 7.73, 5.53], [5.4, 3.37, 7.89], [4.5, 5.84, 5.01], [8.95, 1.91, 5.45], [9.7, 10.77, 3.05], [8.71, 1.89, 1.08], [9.45, 8.76, 0.49], [1.52, 9.78, 1.5], [0.81, 3.69, 6.47], [9.57, 9.36, 5.99], [8.43, 3.17, 8.66], [6.66, 0.52, 7.5], [1.19, 6.51, 0.23], [8.13, 5.46, 6.25], [3.4, 5.97, 7.99], [4.14, 10.03, 3.38]], "O": [[9.48, 2.1, 10.12], [4.77, 1.71, 6.81], [7.97, 7.94, 1.9], [5.87, 10.44, 10.75], [4.06, 4.36, 6.38], [0.23, 9.8, 10.72], [8.6, 10.65, 1.19], [6.75, 2.54, 1.07], [0.44, 7.63, 9.43], [2.3, 9.41, 4.29], [10.7, 3.01, 4.89], [1.22, 0.38, 8.86], [0.33, 5.33, 3.24], [8.16, 5.11, 10.43], [7.45, 4.62, 2.43], [5.2, 5.7, 3.08], [2.3, 7.89, 1.29], [8.0, 3.75, 5.12], [9.99, 9.43, 8.14], [0.8, 0.56, 2.63], [6.42, 6.73, 5.51], [2.6, 6.22, 4.09], [9.67, 3.88, 1.38], [10.34, 0.11, 5.13], [5.5, 7.64, 0.15], [2.03, 1.82, 6.07], [2.48, 5.28, 1.6], [8.17, 8.3, 9.85], [7.67, 9.2, 7.25], [8.76, 6.14, 4.19], [10.78, 4.87, 10.16], [5.32, 7.26, 8.47], [1.43, 5.79, 6.91], [4.69, 4.74, 9.19], [2.42, 3.56, 3.63], [8.59, 1.46, 7.43], [3.73, 7.33, 6.34], [5.55, 9.66, 5.08], [10.08, 6.55, 0.98], [8.18, 9.57, 4.28], [4.3, 2.73, 1.27], [2.71, 9.13, 9.6], [5.22, 5.03, 0.74], [9.02, 7.02, 7.61], [5.36, 3.22, 3.69], [2.52, 5.77, 9.85], [1.67, 2.77, 0.48], [3.38, 0.98, 3.91], [3.86, 2.12, 9.56], [7.08, 4.66, 7.93], [6.22, 10.87, 2.94], [6.58, 2.03, 9.1], [10.75, 7.9, 5.16], [10.63, 8.96, 2.33], [1.45, 9.12, 7.21], [5.19, 8.31, 2.74], [8.96, 1.81, 3.15], [9.85, 4.32, 7.42], [5.11, 10.11, 7.92], [1.62, 3.18, 8.34], [3.34, 10.77, 1.47], [7.12, 0.75, 5.39]], "Si": [[9.55, 5.09, 0.3], [6.8, 10.47, 4.41], [8.68, 8.46, 8.35], [1.93, 5.04, 3.15]], "W": [[5.86, 3.89, 2.1], [1.07, 9.44, 8.95]]}}, "density": {"method": "The volume that VASP's r²SCAN+rVV10 gave after the learned potential's quench.", "known_error": "It was 4% from the measured density (root mean square) in 45 oxide glasses and dense films.", "g_per_cm3": 6.51}, "thermal_conductivity": {"method": "Calculated by the harmonic theory of Allen and Feldman, in r²SCAN+rVV10 without spin, by our plane-wave PAW DFT code. That relaxed the cell's atoms again at its volume, to 0.003 eV/Å, and found its force constants by perturbation theory, at 500 eV and Γ. They were interpolated to 4×4×4 wavevectors, with the long-ranged forces of the Born charges. A mode's diffusivity sums its couplings to the others by the heat flux, and we gave that sum's delta function a Gaussian's standard deviation of 1.1 meV, which is four spacings of the lower half of the modes. The modes have Bose–Einstein statistics, and the structure is frozen at every temperature. Anharmonicity, the long free paths of sound waves, any electrons' heat and a film's interfaces are left out.", "known_error": "It usually reads low, and it failed its check on films. For about 55 bulk oxide glasses at room temperature, it gave a median 0.8 of the measured value, and 0.65 to 1.1 for eight in ten. About a quarter of those were measured as diffusivities, which we multiplied by our own heat capacities. For 19 oxide and nitride films the median was 0.8 too, but that range was 0.5 to 1.6, and it predicted the changes between one laboratory's films no better than assuming none. In–Zn and In–Ga–Zn oxides read 0.45 to 0.75, and no oxide of Hf or Zr could be checked. Other temperatures are nearly unchecked, and the cold values can be much lower still, as Si₃N₄'s was at 100 K.", "at_300_k_w_per_m_k": 0.712, "along_x_y_and_z_at_300_k_w_per_m_k": [0.737, 0.653, 0.747], "by_temperature_w_per_m_k": {"100 K": 0.406, "150 K": 0.531, "200 K": 0.616, "250 K": 0.673, "300 K": 0.712, "400 K": 0.76, "500 K": 0.785, "600 K": 0.8}}, "dielectric_response": {"method": "Perturbation theory in r²SCAN+rVV10 by our DFT code, on a shifted 2×2×2 mesh, with the ions' part from the harmonic modes at Γ. One soft mode can dominate that part in a cell.", "known_error": "These weren't themselves checked against measurements. In 356 oxide cells both constants were a median 2% above those of a method in VASP, whose static constant erred by about 25% against measured oxides. That one was 1.6 to 1.8 times too high for five of nine films with much La or Zr, and only 0.4 to 0.6 of the four highest measured constants, those of Nb₂O₅, SrTa₂O₆, LaLuO₃ and a bismuth borate.", "electronic_dielectric_constant": 4.19, "static_dielectric_constant": 20.3, "mean_born_charges_e": {"In": 3.29, "O": -2.11, "Si": 3.23, "W": 6.38}}, "run_times": ["r²SCAN+rVV10 relaxation, perturbation theory with a field and Allen–Feldman sums in our DFT code (100 atoms): 605 s on 16 vCPUs (AMD EPYC)."]}